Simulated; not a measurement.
{"formula": "CoRhPt", "space_group": "I4mm", "property": "magnetic ground state among collinear orders", "method": {"name": "r²SCAN", "program": "dft", "known_error": "On metals of V to Ni other than oxides and halides in our tests, it told rightly whether a magnet has a net moment or is an antiferromagnet in 82 of 96, made strong magnets' net moments 14% too large on average, and gave moments to 13 of 22 that have no magnetic order. Its competing phases and elements may have used any of our builds. Put on one zero, their energies agreed within 0.13 meV per atom in nine of ten, but about one magnetic run in fifty ended in another state."}, "notes": ["The moments are spins alone, and a site's is that within a sphere whose radius is about 0.4 of its atom's shortest bond.", "The values with spin–orbit coupling rest on a further run, with no atom moved and the spins started along c. All the others leave it out.", "Moments that are too large can reverse the polarisation's sign, as they do in iron.", "r²SCAN puts the magnetic metals Cr, Fe and Co too low in energy beside many of their compounds, so one that has been made can seem unstable, most of all where that element is among its competing phases.", "In our tests r²SCAN made most magnetic metals' net moments too large, a few by over half. A weak moment can be several times too large, and even a large one may not be real.", "The magnetic orders were compared without spin–orbit coupling, which is strong on Rh, and can change which is lowest."], "caution": "Some of these results are doubtful; see the notes after them.", "values": {"magnetic_order": "ferromagnetic", "kind_of_order_is_decided_in_this_method": true, "net_moment_μB_per_formula_unit": 3.48, "magnetisation_T": 1.0, "site_moments_μB": {"Co": 2.29, "Rh": 0.94, "Pt": 0.38}, "spin_polarisation_at_fermi_level_percent": -39, "with_spin_orbit": {"sizes_of_spin_moments_μB": {"Co": 2.28, "Rh": 0.92, "Pt": 0.37}, "net_spin_moment_μB_per_formula_unit": 3.44}, "without_it_on_the_same_k_points": {"sizes_of_spin_moments_μB": {"Co": 2.29, "Rh": 0.95, "Pt": 0.38}, "net_spin_moment_μB_per_formula_unit": 3.49}, "list_of_orders": [{"order": "parallel spins", "energy_meV_per_magnetic_atom": 0}, {"order": "spins opposed in none of the Co–Rh pairs at 2.55 Å, none of the Co–Co pairs at 2.70 Å and all of the Co–Rh pairs at 3.88 Å (0.7 μB on Rh)", "energy_meV_per_magnetic_atom": 52}, {"order": "spins opposed in half of the Co–Rh pairs at 2.55 Å, all of the Co–Co pairs at 2.70 Å and half of the Co–Rh pairs at 3.88 Å (0.6 μB on Rh)", "energy_meV_per_magnetic_atom": 219}]}, "structure": {"cell": {"a": 2.705, "c": 11.132}, "sites": [["Co", "2a", 0, 0, 0], ["Rh", "2a", 0, 0, 0.3479], ["Pt", "2a", 0, 0, 0.6635]], "relaxed_in": "r²SCAN", "starting_structure": "a calculated one from the Alexandria database"}, "ground_state": {"method": "r²SCAN", "program": "dft", "energy_above_hull_meV_per_atom": 21}, "notes_on_the_results": {"notes": ["By their coarse meshes of k-points, the list's energies can be several meV off.", "The polarisation is averaged over about 0.1 eV, and is negative since it favours the minority spin.", "This is the lowest state found from 12 collinear starts. The list's distances and energies, per Co, are from rougher runs with fewer k-points, on the structure relaxed from parallel spins. With the two compared states relaxed and with the full k-points, the best other state lies 48 meV per Co higher. The list leaves out further states, from +225 up."]}}